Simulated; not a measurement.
{"material": "amorphous Sc₀.₇Mg₀.₃O₁.₃₅ on GaN", "family": "amorphous insulators on GaN and silicon carbide", "design": {"channel": "GaN", "host": "Sc", "guest": "Mg", "share": 0.3, "nitrogen": 0}, "what": "one cell of amorphous Sc₀.₇Mg₀.₃O₁.₃₅", "formula": "Mg14Sc34O65", "method": "Quenched from the melt with the learned potential PET-MAD, which also gave the vibrations, and relaxed with its cell in r²SCAN (our DFT code). The gap with vibrations is from one snapshot, so its difference from the gap at rest is noisy. A gap is at Γ. It passes over one filled level for every 20 anions, and up to as many empty ones that are spread over fewer than ten atoms. Our DFT code is version 0.2.0, and VASP is version 6.6.1, in our patched build r10. PET-MAD gives forces in two ways, as the gradient of its energy and by a quicker direct prediction, which needn't agree with it. This cell was quenched with the gradient, and the glasses in the method's own check against measurements with the direct forces. The optical permittivity is from r²SCAN in VASP.", "check_against_measurements": {"summary": "Barriers for holes were compared with 18 photoemission values from three groups, mostly of simple oxides on GaN. A change of insulator within one group's values was 0.63 eV off, against 1.03 eV for predicting no change, but among the metal oxides alone it was hardly better than predicting no change. Barriers for electrons failed the same check (1.6 eV off, no better than no change), and oxynitrides, the interface's own dipole and the other properties are unchecked.", "properties": {"barrier for holes": {"bar": "missed, with an error in a change of 0.63 eV, where 0.5 was allowed and predicting no change gives 1.03", "least_change_taken_as_resolved": "0.65 eV"}}, "failed": {"barrier for electrons": "an error in a change of 1.63 eV, against a bar of 0.50 and 1.60 for predicting no change"}}, "known_limit": "Against 12 measured cases on GaN and SiC, ten of this method's conduction edges were within about 0.8 eV, as often high as low. MgO's was about 3 eV too low, and that of an oxide of Al and Ti 1.5 eV too high. So a change in the barrier for electrons between insulators was no better than predicting none.", "caveats": ["By our own rule, a cell is partly crystallised if its cations' strongest Bragg peak is over half a perfect crystal's. Glassy ones have 0.15 to 0.4 of it, and some lie between.", "The hybrid's gaps of these glasses can miss those of real films by about 2 eV either way. Silica's is 9.9 eV against a measured 8.9 (Afanas'ev and Stesmans, 2000), and MgO's barriers on GaN are 2.3 eV for holes and 0.1 for electrons, against a measured 1.2 and 2.8 (Supardan and colleagues, 2019)."], "quench_ps": 14.7, "partly_crystallised": false, "density_g_cm3": 3.531, "optical_permittivity_zz": 3.836, "gap_ev": {"r2scan": 4.301, "hse06": 5.397, "dielectric_dependent_pbe0": 6.246, "dielectric_dependent_pbe0_with_vibrations": 6.004}, "cations": {"Mg": {"anions_around": 4.786, "median_bond_angstrom": 2.05}, "Sc": {"anions_around": 5.824, "median_bond_angstrom": 2.1}}, "largest_force_left_ev_angstrom": 0.025, "structure_from_learned_potential": {"lattice_angstrom": [[11.109, 0.0, 0.0], [0.0, 11.109, 0.0], [0.0, 0.0, 11.109]], "sites_fractional": [["Mg", 0.9553, 0.824, 0.1501], ["O", 0.819, 0.7179, 0.1162], ["O", 0.8465, 0.7355, 0.5141], ["O", 0.5632, 0.4556, 0.7745], ["O", 0.3808, 0.2051, 0.4025], ["Mg", 0.3403, 0.9867, 0.2074], ["Mg", 0.8741, 0.5487, 0.1391], ["O", 0.7338, 0.4441, 0.103], ["O", 0.622, 0.5932, 0.5892], ["O", 0.2257, 0.8597, 0.2861], ["O", 0.1247, 0.1135, 0.9684], ["Sc", 0.1309, 0.9334, 0.6505], ["Sc", 0.0759, 0.7329, 0.8871], ["O", 0.8202, 0.2561, 0.2432], ["O", 0.7157, 0.9063, 0.2599], ["O", 0.4303, 0.6822, 0.8715], ["Sc", 0.4468, 0.5223, 0.1645], ["Sc", 0.0882, 0.9812, 0.3142], ["O", 0.4371, 0.9306, 0.8396], ["Mg", 0.2315, 0.7548, 0.1449], ["O", 0.0534, 0.5763, 0.472], ["O", 0.1626, 0.0655, 0.4683], ["Mg", 0.8777, 0.9114, 0.4667], ["Sc", 0.9328, 0.6578, 0.3669], ["Sc", 0.6358, 0.4389, 0.9458], ["Sc", 0.5821, 0.64, 0.7672], ["O", 0.4712, 0.0959, 0.1161], ["O", 0.3098, 0.6183, 0.444], ["O", 0.9009, 0.0597, 0.3729], ["O", 0.1911, 0.385, 0.4972], ["O", 0.9897, 0.3873, 0.038], ["Sc", 0.18, 0.5168, 0.3471], ["Sc", 0.83, 0.9486, 0.7469], ["O", 0.4773, 0.4018, 0.5435], ["O", 0.6734, 0.0363, 0.8076], ["O", 0.0714, 0.5506, 0.704], ["Sc", 0.5403, 0.2399, 0.5055], ["Mg", 0.3208, 0.4405, 0.6041], ["Sc", 0.6109, 0.0595, 0.9884], ["Sc", 0.8139, 0.0575, 0.2107], ["O", 0.7516, 0.7635, 0.7404], ["O", 0.3319, 0.8844, 0.0589], ["O", 0.5698, 0.7653, 0.4045], ["Sc", 0.5509, 0.9784, 0.6975], ["Mg", 0.4922, 0.5693, 0.4644], ["O", 0.0473, 0.7715, 0.6741], ["O", 0.5197, 0.7991, 0.6623], ["Mg", 0.4945, 0.1859, 0.2637], ["Sc", 0.6029, 0.9552, 0.387], ["Sc", 0.4791, 0.2646, 0.7691], ["Sc", 0.6721, 0.761, 0.5563], ["O", 0.8948, 0.1155, 0.8037], ["Sc", 0.125, 0.2234, 0.1138], ["O", 0.4497, 0.4555, 0.9932], ["O", 0.6311, 0.1375, 0.3713], ["Sc", 0.6815, 0.4258, 0.6229], ["Sc", 0.0019, 0.1593, 0.6676], ["Mg", 0.9547, 0.0408, 0.9648], ["O", 0.9533, 0.9837, 0.6142], ["Sc", 0.2819, 0.9965, 0.9176], ["O", 0.2713, 0.8422, 0.5735], ["O", 0.972, 0.0036, 0.1456], ["O", 0.9778, 0.8294, 0.3314], ["O", 0.0873, 0.7722, 0.0532], ["O", 0.1642, 0.0966, 0.7253], ["O", 0.511, 0.343, 0.1943], ["O", 0.3145, 0.6055, 0.6903], ["O", 0.6428, 0.2498, 0.6682], ["O", 0.1589, 0.3547, 0.2529], ["O", 0.9195, 0.628, 0.8753], ["O", 0.6616, 0.619, 0.9229], ["O", 0.5816, 0.246, 0.922], ["O", 0.697, 0.3532, 0.4516], ["O", 0.0344, 0.5723, 0.2264], ["Sc", 0.3342, 0.5205, 0.8634], ["Sc", 0.1709, 0.6606, 0.5921], ["O", 0.2362, 0.3278, 0.0199], ["Sc", 0.1413, 0.4852, 0.0892], ["Sc", 0.678, 0.4146, 0.275], ["Sc", 0.7803, 0.7521, 0.9428], ["O", 0.3201, 0.3632, 0.7627], ["O", 0.0514, 0.3187, 0.7535], ["Sc", 0.3569, 0.788, 0.7395], ["Sc", 0.2065, 0.2348, 0.3858], ["O", 0.5113, 0.6962, 0.1385], ["O", 0.2012, 0.1112, 0.2313], ["O", 0.8544, 0.4799, 0.6612], ["O", 0.2745, 0.5776, 0.1879], ["O", 0.9142, 0.8808, 0.8938], ["O", 0.7987, 0.3592, 0.8845], ["O", 0.3624, 0.163, 0.883], ["Mg", 0.7407, 0.2062, 0.8173], ["Sc", 0.6588, 0.7084, 0.2456], ["O", 0.1776, 0.5728, 0.935], ["O", 0.5577, 0.5456, 0.3056], ["Sc", 0.0256, 0.4214, 0.5878], ["O", 0.9519, 0.2654, 0.5271], ["Mg", 0.8283, 0.2981, 0.063], ["O", 0.4247, 0.9622, 0.3692], ["Sc", 0.9525, 0.4453, 0.85], ["Mg", 0.427, 0.269, 0.0333], ["Sc", 0.8187, 0.2171, 0.4165], ["Mg", 0.3465, 0.799, 0.4083], ["O", 0.6939, 0.9475, 0.5537], ["O", 0.6439, 0.8799, 0.9946], ["O", 0.4535, 0.1115, 0.6222], ["O", 0.7776, 0.1211, 0.0361], ["Mg", 0.3389, 0.0508, 0.4973], ["Sc", 0.4852, 0.8013, 0.9976], ["O", 0.204, 0.862, 0.8184], ["Sc", 0.9034, 0.6578, 0.6809], ["Sc", 0.2012, 0.2423, 0.8439], ["O", 0.788, 0.574, 0.3025]]}, "structure_after_r2scan": {"lattice_angstrom": [[10.96, 0.018, 0.166], [0.018, 11.098, 0.035], [0.166, 0.035, 11.249]], "sites_fractional": [["Mg", 0.9534, 0.8233, 0.1519], ["O", 0.8167, 0.7174, 0.1148], ["O", 0.8481, 0.7366, 0.518], ["O", 0.5663, 0.4556, 0.7756], ["O", 0.3805, 0.2074, 0.4053], ["Mg", 0.3411, 0.9884, 0.2052], ["Mg", 0.8735, 0.5493, 0.1437], ["O", 0.7321, 0.4472, 0.1037], ["O", 0.6176, 0.5943, 0.5877], ["O", 0.2265, 0.8599, 0.2863], ["O", 0.1248, 0.1135, 0.9704], ["Sc", 0.1316, 0.9293, 0.6548], ["Sc", 0.0728, 0.734, 0.8898], ["O", 0.8285, 0.2564, 0.2402], ["O", 0.7131, 0.9065, 0.2571], ["O", 0.4248, 0.6802, 0.8706], ["Sc", 0.4485, 0.5253, 0.1621], ["Sc", 0.0865, 0.9813, 0.3158], ["O", 0.4363, 0.9262, 0.8381], ["Mg", 0.232, 0.7564, 0.1475], ["O", 0.0523, 0.5767, 0.4728], ["O", 0.1592, 0.0668, 0.4695], ["Mg", 0.8761, 0.9137, 0.4724], ["Sc", 0.9301, 0.6575, 0.3702], ["Sc", 0.6403, 0.4408, 0.9447], ["Sc", 0.5829, 0.6404, 0.7664], ["O", 0.472, 0.0996, 0.1164], ["O", 0.3064, 0.6209, 0.4414], ["O", 0.901, 0.0584, 0.3723], ["O", 0.1912, 0.3845, 0.4951], ["O", 0.992, 0.3859, 0.0414], ["Sc", 0.1792, 0.5161, 0.3467], ["Sc", 0.832, 0.9487, 0.7528], ["O", 0.4776, 0.4019, 0.5452], ["O", 0.6727, 0.0411, 0.8067], ["O", 0.0717, 0.5443, 0.7014], ["Sc", 0.5391, 0.239, 0.5047], ["Mg", 0.3166, 0.4335, 0.6074], ["Sc", 0.6127, 0.0631, 0.9879], ["Sc", 0.8134, 0.0596, 0.2122], ["O", 0.7511, 0.7658, 0.7418], ["O", 0.332, 0.8863, 0.0582], ["O", 0.5639, 0.767, 0.4067], ["Sc", 0.5525, 0.9785, 0.6976], ["Mg", 0.4879, 0.5717, 0.4653], ["O", 0.05, 0.7675, 0.6773], ["O", 0.5215, 0.7988, 0.6646], ["Mg", 0.4941, 0.1859, 0.2643], ["Sc", 0.6016, 0.9565, 0.3873], ["Sc", 0.4847, 0.2659, 0.7725], ["Sc", 0.6696, 0.7611, 0.5536], ["O", 0.8994, 0.1141, 0.804], ["Sc", 0.1223, 0.2238, 0.1156], ["O", 0.4492, 0.4558, 0.9937], ["O", 0.6344, 0.1382, 0.3675], ["Sc", 0.6793, 0.4269, 0.6163], ["Sc", 0.0079, 0.1578, 0.6646], ["Mg", 0.9537, 0.0418, 0.9662], ["O", 0.954, 0.9817, 0.6165], ["Sc", 0.2815, 0.9946, 0.9176], ["O", 0.2745, 0.8429, 0.5735], ["O", 0.9729, 0.0021, 0.1459], ["O", 0.9745, 0.8282, 0.3305], ["O", 0.0879, 0.7638, 0.0559], ["O", 0.1691, 0.0937, 0.7262], ["O", 0.5118, 0.3446, 0.1966], ["O", 0.3162, 0.6028, 0.6886], ["O", 0.6455, 0.2506, 0.6664], ["O", 0.1594, 0.3547, 0.2525], ["O", 0.9176, 0.6277, 0.8729], ["O", 0.655, 0.6233, 0.9236], ["O", 0.586, 0.2493, 0.9227], ["O", 0.6967, 0.3529, 0.4475], ["O", 0.0324, 0.5694, 0.23], ["Sc", 0.3335, 0.5172, 0.8627], ["Sc", 0.1733, 0.6572, 0.5898], ["O", 0.2375, 0.3246, 0.0209], ["Sc", 0.1426, 0.4842, 0.0923], ["Sc", 0.6737, 0.4169, 0.2754], ["Sc", 0.7788, 0.7514, 0.9443], ["O", 0.3224, 0.3607, 0.765], ["O", 0.0539, 0.3158, 0.7511], ["Sc", 0.3555, 0.7854, 0.7386], ["Sc", 0.2043, 0.2341, 0.3856], ["O", 0.5102, 0.7, 0.1374], ["O", 0.1991, 0.1124, 0.2327], ["O", 0.8503, 0.4835, 0.6523], ["O", 0.2739, 0.5787, 0.1857], ["O", 0.918, 0.8793, 0.8958], ["O", 0.807, 0.3618, 0.8863], ["O", 0.3668, 0.1599, 0.8824], ["Mg", 0.7469, 0.2116, 0.8136], ["Sc", 0.6555, 0.7116, 0.2441], ["O", 0.1666, 0.5605, 0.9289], ["O", 0.5523, 0.5489, 0.3048], ["Sc", 0.0203, 0.4205, 0.5863], ["O", 0.9515, 0.2626, 0.527], ["Mg", 0.8285, 0.2999, 0.0626], ["O", 0.4235, 0.9677, 0.3648], ["Sc", 0.9686, 0.4481, 0.8557], ["Mg", 0.4262, 0.2708, 0.0354], ["Sc", 0.8225, 0.2192, 0.4126], ["Mg", 0.3488, 0.8011, 0.4056], ["O", 0.6922, 0.9473, 0.5497], ["O", 0.6441, 0.8825, 0.9914], ["O", 0.4559, 0.1083, 0.6185], ["O", 0.7799, 0.1211, 0.0381], ["Mg", 0.3373, 0.0505, 0.4988], ["Sc", 0.4853, 0.7998, 0.9927], ["O", 0.2014, 0.8612, 0.8205], ["Sc", 0.9019, 0.6571, 0.6818], ["Sc", 0.2017, 0.2374, 0.8438], ["O", 0.7838, 0.5775, 0.3036]]}, "run_times": ["r²SCAN and HSE06 on the channel's crystal in our DFT code (4 atoms): 11 s on 16 vCPUs (Intel Xeon).", "melt and quench of the insulator on the channel with PET-MAD, 10 runs (297 atoms): 873 to 1,787 s each on 16 vCPUs (AMD EPYC, Intel Xeon).", "r²SCAN relaxation of the stack in our DFT code, 10 runs (387 atoms): 473 to 707 s each on 16 vCPUs (Intel Xeon).", "melt, quench and vibrations of the glass with PET-MAD, on its energy's gradient, 6 runs (113 atoms): 3,272 to 5,153 s each on 4 vCPUs (AMD EPYC, Intel Xeon).", "r²SCAN relaxation of the glass in our DFT code, 6 runs (113 atoms): 91 to 219 s each on 16 vCPUs (AMD EPYC).", "levels of the glass in our DFT code, once with HSE06 and twice with dielectric-dependent PBE0, 6 runs (113 atoms): 243 to 772 s each on 16 vCPUs (AMD EPYC, Intel Xeon)."]}